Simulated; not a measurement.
{"material": "amorphous In₅₇Ga₃₃Zn₁₀ oxide", "nominal_atomic_percent": {"Ga": 13.47, "In": 23.27, "O": 59.18, "Zn": 4.08}, "how_its_cells_were_made": "The learned potential PET-MAD-S 1.6 cooled 6 melts of about 100 atoms (starting temperature 2900 to 3500 K) at 64 to 78 K/ps, with its pressure corrected to DFT's, to 45% of their starting temperature, and then to 300 K in a few ps. VASP, in r²SCAN+rVV10 without spin, then relaxed each glass's atoms and volume at 0 K. Springs kept the hot anions from pairing. So fast a quench leaves more disorder than a real glass has, and the composition may really crystallise or unmix.", "cell": "Number 6 of 6. One cell's values scatter about the glass's.", "atoms_in_the_cell": {"Ga": 14, "In": 22, "O": 58, "Zn": 4}, "structure": {"method": "A learned potential's quench, last relaxed in r²SCAN+rVV10 by our DFT code.", "cubic_cell_side_angstrom": 10.714, "positions_angstrom": {"Ga": [[0.81, 5.78, 0.5], [0.44, 0.19, 1.29], [2.08, 5.83, 3.54], [5.34, 8.61, 6.47], [0.28, 7.32, 8.56], [1.16, 4.3, 8.35], [9.76, 10.01, 9.19], [2.24, 1.09, 6.03], [1.69, 2.94, 0.22], [8.15, 7.79, 7.59], [4.88, 6.2, 2.22], [6.4, 3.36, 2.16], [2.06, 7.97, 6.06], [5.82, 7.41, 9.53]], "In": [[8.02, 3.0, 4.9], [10.03, 5.54, 5.61], [9.32, 4.09, 10.57], [7.04, 1.93, 9.93], [2.49, 8.54, 0.33], [6.07, 5.78, 4.89], [8.05, 0.34, 2.11], [3.69, 5.99, 7.5], [7.28, 0.46, 6.99], [3.99, 1.19, 1.38], [10.36, 10.34, 5.94], [9.93, 2.32, 7.75], [8.41, 7.72, 0.46], [7.87, 8.53, 4.5], [4.44, 10.37, 9.08], [4.58, 2.58, 7.36], [0.38, 2.69, 3.11], [5.44, 1.02, 4.35], [10.63, 8.12, 2.98], [5.3, 9.07, 2.04], [4.25, 4.37, 10.23], [7.03, 4.67, 7.81]], "O": [[3.8, 7.58, 1.68], [4.09, 10.58, 3.15], [1.08, 6.56, 2.17], [5.71, 3.53, 8.97], [1.73, 6.79, 7.47], [4.36, 6.36, 9.43], [5.67, 10.26, 5.85], [9.74, 9.54, 4.2], [8.43, 3.4, 8.81], [3.9, 7.57, 6.07], [8.76, 8.49, 9.3], [0.78, 7.55, 10.4], [1.19, 1.16, 4.43], [7.97, 4.84, 5.99], [1.77, 1.58, 1.57], [0.18, 9.2, 7.89], [5.44, 4.81, 1.19], [8.98, 1.43, 6.03], [0.17, 4.02, 6.83], [9.89, 1.23, 2.08], [3.27, 0.88, 7.67], [2.82, 9.1, 9.02], [5.2, 4.87, 6.55], [7.19, 1.85, 3.36], [8.37, 9.41, 6.59], [0.44, 10.62, 10.22], [2.35, 4.75, 0.24], [0.72, 0.98, 7.16], [6.07, 7.2, 3.28], [1.39, 9.49, 2.1], [7.68, 3.15, 0.81], [1.77, 4.06, 3.79], [1.17, 6.94, 4.76], [1.9, 9.72, 5.56], [6.82, 9.83, 3.28], [0.19, 3.87, 1.18], [4.77, 2.58, 2.76], [8.69, 0.74, 8.79], [5.69, 8.79, 8.29], [2.98, 4.11, 8.12], [9.13, 6.85, 3.98], [0.05, 5.43, 9.4], [9.69, 4.01, 4.01], [4.08, 10.03, 0.45], [6.36, 7.97, 0.47], [6.4, 0.68, 0.8], [7.23, 6.51, 8.72], [3.95, 5.5, 3.73], [5.89, 0.96, 8.49], [9.7, 6.87, 7.2], [3.52, 2.37, 10.46], [9.13, 5.9, 1.01], [3.7, 2.13, 5.4], [9.28, 9.22, 1.54], [0.61, 2.81, 9.39], [7.0, 4.52, 3.48], [6.34, 2.22, 6.05], [6.79, 7.47, 6.04]], "Zn": [[2.22, 10.38, 3.65], [1.64, 10.56, 8.55], [3.56, 3.49, 3.99], [8.72, 5.31, 2.82]]}}, "density": {"method": "The volume that VASP's r²SCAN+rVV10 gave after the learned potential's quench.", "known_error": "It was 4% from the measured density (root mean square) in 45 oxide glasses and dense films.", "g_per_cm3": 6.33}, "thermal_conductivity": {"method": "Calculated by the harmonic theory of Allen and Feldman, in r²SCAN+rVV10 without spin, by our plane-wave PAW DFT code. That relaxed the cell's atoms again at its volume, to 0.003 eV/Å, and found its force constants by perturbation theory, at 500 eV and Γ. They were interpolated to 4×4×4 wavevectors, with the long-ranged forces of the Born charges. A mode's diffusivity sums its couplings to the others by the heat flux, and we gave that sum's delta function a Gaussian's standard deviation of 1 meV, which is four spacings of the lower half of the modes. The modes have Bose–Einstein statistics, and the structure is frozen at every temperature. Anharmonicity, the long free paths of sound waves, any electrons' heat and a film's interfaces are left out.", "known_error": "It usually reads low, and it failed its check on films. For about 55 bulk oxide glasses at room temperature, it gave a median 0.8 of the measured value, and 0.65 to 1.1 for eight in ten. About a quarter of those were measured as diffusivities, which we multiplied by our own heat capacities. For 19 oxide and nitride films the median was 0.8 too, but that range was 0.5 to 1.6, and it predicted the changes between one laboratory's films no better than assuming none. In–Zn and In–Ga–Zn oxides read 0.45 to 0.75, and no oxide of Hf or Zr could be checked. Other temperatures are nearly unchecked, and the cold values can be much lower still, as Si₃N₄'s was at 100 K.", "cautions": ["Some of these results are doubtful; see the notes after them."], "at_300_k_w_per_m_k": 0.815, "along_x_y_and_z_at_300_k_w_per_m_k": [0.798, 0.847, 0.799], "by_temperature_w_per_m_k": {"100 K": 0.452, "150 K": 0.597, "200 K": 0.698, "250 K": 0.767, "300 K": 0.815, "400 K": 0.872, "500 K": 0.904, "600 K": 0.922}, "notes_on_the_results": {"cautions": ["In this cell, the Bragg reflections are near or over our limit for a glass, so there may be some crystalline order."]}}, "dielectric_response": {"method": "Perturbation theory in r²SCAN+rVV10 by our DFT code, on a shifted 2×2×2 mesh, with the ions' part from the harmonic modes at Γ. One soft mode can dominate that part in a cell.", "known_error": "These weren't themselves checked against measurements. In 356 oxide cells both constants were a median 2% above those of a method in VASP, whose static constant erred by about 25% against measured oxides. That one was 1.6 to 1.8 times too high for five of nine films with much La or Zr, and only 0.4 to 0.6 of the four highest measured constants, those of Nb₂O₅, SrTa₂O₆, LaLuO₃ and a bismuth borate.", "electronic_dielectric_constant": 4.17, "static_dielectric_constant": 14.9, "mean_born_charges_e": {"Ga": 2.96, "In": 3.27, "O": -2.1, "Zn": 2.12}}, "run_times": ["r²SCAN+rVV10 relaxation, perturbation theory with a field and Allen–Feldman sums in our DFT code (98 atoms): 647 s on 16 vCPUs (AMD EPYC)."]}